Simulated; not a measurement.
{"formula": "Pm4N2S3", "space_group": "C2/m", "property": "band gap", "method": {"name": "HSE06, without phonons or spin–orbit coupling", "program": "our DFT code", "known_error": "In our tests on six semiconductors with 4f electrons in the core, HSE06's gap was narrower than the measured one, mostly an edge of absorption, by 0.35 eV on average and by up to 0.6."}, "notes": ["Real 4f levels can lie within the gap, and absorb light below it.", "Coordinates of k are in the reciprocal axes of the conventional cell.", "The remaining notes are on the crystal's structure and ground state.", "Pm is calculated as trivalent, with its 4f electrons held in the core, so their moment and levels are left out. Its PAW file is pslibrary's, regenerated with an added f projector that was set by agreement with VASP."], "caution": "The crystal's structure or ground state is in some doubt; see the notes after the results.", "structure": {"cell": {"a": 13.352, "b": 3.959, "c": 10.225, "beta": 128.94}, "sites": [["Pm", "4i", 0.2447, 0, 0.3531], ["Pm", "4i", 0.4366, 0, 0.1436], ["N", "4i", 0.3539, 0, 0.6399], ["S", "2a", 0, 0, 0], ["S", "4i", 0.1692, 0, 0.7808]], "relaxed_in": "r²SCAN", "starting_structure": "a calculated one from the Alexandria database"}, "values": {"band_gap_eV": 2.09, "gap_type": "indirect", "valence_top_at": "zone-boundary point k = (1, 0, −0.5)", "conduction_bottom_at": "zone-boundary point k = (1, 0, 0)", "least_direct_gap_eV": 2.13, "least_direct_gap_at": "zone-boundary point k = (1, 0, −0.5)"}, "ground_state": {"method": "r²SCAN", "program": "our DFT code", "energy_above_hull_meV_per_atom": 0, "band_gap_eV": 1.53, "magnetic_order_without_4f_moments": "none"}, "notes_on_the_results": {"notes": ["The remaining notes are on the crystal's structure and ground state.", "Learned potentials relaxed some other structures of this formula and put them higher, and DFT didn't calculate them, so one may still be lower."]}, "run_times": {"this_property": ["Our DFT code, HSE06 single point with band energies (9 atoms, 60 k-points, bands at 4 k-points): 1.9 min on 16 vCPUs (Intel Xeon)."]}}